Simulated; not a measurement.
{"step": "Ir(EtCp)(chd)* → Ir(cyclo[CH2CHCHCHCHCH])(EtCp)* + H*", "covered_by": "(EtCp)*, 2 in the cell, or 1.2 a nm²", "abbreviations": {"EtCp": "ethylcyclopentadienyl, C7H9", "chd": "1,3-cyclohexadiene, C6H8"}, "face": "Ir(111)", "about": "Part of a network of reactions for the thermal atomic layer deposition of Ir on itself. The slab was cut from the crystal at rev-vdW-DF2's lattice (a = 3.859 Å), and is 11.1 Å thick, with its lowest 67% of atoms held. In rev-vdW-DF2's tests of this slab with Cl, CO and an adatom, a finer k-mesh than the energies' moved an energy of adsorption by up to 0.02 eV (1.0%), a wider cell (where the site was the same) by 0.05 eV (2.3%), and more held layers by 0.06 eV (2.9%), where the percentages are of those energies' mean size.", "method": "Plane-wave PAW DFT in our DFT code. rev-vdW-DF2 made the structures and vibrations, from starts that learned potentials proposed, and r²SCAN+rVV10, optB88-vdW and RPBE are single points on those structures. optB88-vdW is close kin to rev-vdW-DF2, so their agreement shows little. RPBE has no dispersion, so it binds large fragments too weakly, to the slab and to each other. A star marks what is adsorbed. Energies are electronic, with no zero-point energy unless they say so. PET-MAD ran with D3 dispersion. The slab is Ir150, with its lowest 100 atoms held, in a cell of 1.61 nm² by 32.5 Å, with a dipole correction. Its k-mesh is 2×2 shifted for structures and 3×3 shifted for energies, which are extrapolated from a Gaussian smearing of 0.2 eV. Each energy had a search for lower electronic states. rev-vdW-DF2's also tested for a magnet, and the other methods have spin only where it found one. In a bond or a structure the slab's atoms are marked (s) and the layer's (l), and z is from the slab's highest atom under the layer alone. Atoms count as bonded within 1.22 times the sum of their covalent radii plus 0.1 Å, and hollows of different stacking aren't told apart. Wavenumbers are with the slab held still, so by the reduced mass the stretch of a bond to one of its atoms is too low, by up to about half where that atom is much the lighter. The layer is held still too, so the stretch of a heavy atom's bond to one of its light atoms can be several times too low. The layer's copies are spectators, and whatever the equation names is added to them. Every structure has that same count, which stay whole on the slab but are arranged anew, and its energy is taken against the layer alone, as its own search arranged it, which needn't be the lowest way. What is added can squeeze the spectators into the rest of a small cell, which can cost more than on a wide face at this coverage. Only a metal atom that is added, bare or in a complex, may bond to spectators, and not if one of its ligands is their like. Any other bond to one counts as another species, and so as another step. Whether such a layer would form, or last at a process's temperature, isn't tested here. Each reactant and product is at its lowest found, in a cell of its own with the whole layer. But Ir(EtCp)(chd)* was sought by landing the free molecule, so a lower form may lie behind a barrier. A path may pass through such a form, and the values still count from the given one.", "the_layer_alone_in_rev-vdW-DF2": {"copies_by_their_bonds": {"C to 1 Ir (×5)": 2}}, "search": "The learned potential PET-MAD began 18 scans and 40 guesses with the bonds half made, tried tops in 64 further arrangements of the spectators, and refined the lowest. DFT tried 3 of its lowest paths, and a lower one may exist. Moves between sites, of the spectators too, are taken to be faster than the step.", "known_errors": ["Against 15 barriers of small molecules on Ru, Rh, Ir and NiAl, derived from measurements (three are those of functionals that match molecular beams, one of them RPBE), the mean absolute error was 0.41 eV (46% of the mean size) in rev-vdW-DF2, 0.50 (55%) in r²SCAN+rVV10, 0.35 (39%) in optB88-vdW and 0.16 (18%) in RPBE. On average rev-vdW-DF2 put the 7 from the gas 0.56 eV (77%) too low, the 5 splittings on the surface 0.29 eV (31%) too low and the 3 recombinations 0.28 eV (22%) too high. In rev-vdW-DF2, 29 differences between them of over 0.2 eV (0.87 on average) were 58% off, and 86% had the right sign. So rev-vdW-DF2 missed our pass mark (0.2 eV and 25%, with differences under 50% off and 85% right in sign). RPBE met it. Trends between faces are barely tested. No measured case had a halogen, a precursor or a large ligand, or was on Mo or a silicide.", "In all 26 whole reactions that were checked against tabulated enthalpies (of metal halides, carbonyls and RuO₄), all four methods put the way from the gaseous precursor to the film too far uphill, by a mean 1.6 to 1.9 eV a molecule (47% to 57% of the mean size). Their spread doesn't show this error, and how it's shared among the steps is unknown.", "That check is of clean faces. Among spectators only two values were checked, water's binding among O on Ru and CO's barrier to burning among O on Rh (with 0.44 of a layer, against the measured 0.5), and the mean absolute error was 0.18 eV (20% of the mean size) in rev-vdW-DF2, 0.33 (37%) in r²SCAN+rVV10, 0.18 (21%) in optB88-vdW and 0.27 (30%) in RPBE. These are too few for a pass.", "A lower arrangement may exist. A fragment that is no step's reactant has seldom had such a start.", "Of 161 random states and tops on covered faces, a search twice as long from another seed found one lower by over 0.1 eV for 29 (18%), by 1.12 eV at most, and only a higher one for 25. It found one for 1 of the 2 that had none.", "In 14 random cases with no spin in the narrower cells, VASP's r²SCAN+rVV10 gave the saddles' heights over their two ends within 0.008 eV of this program's on average (1.0% of their mean size), and 0.04 eV at worst."], "outcome": "The top is a saddle that was converged on DFT's forces, with a negative curvature along its mode. DFT relaxations from its two sides gave the structures before and after it. Those could stop at 0.05 eV/Å, so either may be a shelf and no true minimum.", "top_above_the_reactants_eV": {"covered": {"rev-vdW-DF2": 0.68, "r²SCAN+rVV10": 0.81, "optB88-vdW": 0.68, "RPBE": 0.22, "range": "0.59 eV, 99% of their mean size (0.13 eV without RPBE)"}, "clean": {"rev-vdW-DF2": 0.52, "r²SCAN+rVV10": 0.67, "optB88-vdW": 0.51, "RPBE": 0.06}}, "top_above_the_free_molecule_eV": {"covered": {"rev-vdW-DF2": -0.32, "r²SCAN+rVV10": -0.52, "optB88-vdW": -0.52, "RPBE": 1.25, "range": "1.77 eV, 271% of their mean size (0.20 eV without RPBE)", "signs": "differ, but only by RPBE's"}, "clean": {"rev-vdW-DF2": -0.77, "r²SCAN+rVV10": -1.04, "optB88-vdW": -0.88, "RPBE": 0.61}}, "rise_of_the_top_from_the_clean_face_eV": {"rev-vdW-DF2": 0.45, "r²SCAN+rVV10": 0.52, "optB88-vdW": 0.36, "RPBE": 0.63, "range": "0.27 eV, 55% of their mean size (0.16 eV without RPBE)", "signs": "agree"}, "rates": {"about": "By transition-state theory, at kT/h over the highest in free energy of the top and the two sides, with no tunnelling, diffusion or count of equivalent paths. Where two fragments meet, a constant is per site, and is to be multiplied by both coverages. The adsorbate's atoms vibrate harmonically on a rigid slab, with imaginary modes and those under 50 cm⁻¹ raised to that, which understates the entropy of what is loosely bound. They leave out the layer's own vibrations and the entropy of its arrangements. The products apart have no energy here, so no rise to them is counted.", "°C": [200, 300, 400], "forward": {"rev-vdW-DF2_zero_point_change_to_the_top_eV": -0.06, "rev-vdW-DF2_prefactor_over_the_top_at_300_°C_per_s": "2.4e+13", "log10_rate_constant_per_s": {"rev-vdW-DF2": [6.8, 8.0, 8.9], "r²SCAN+rVV10": [5.3, 6.8, 7.8], "optB88-vdW": [6.8, 8.0, 8.9], "RPBE": [11.6, 12.0, 12.2], "range": [6.3, 5.2, 4.4], "range_without_RPBE": [1.5, 1.2, 1.1]}}, "from_the_gas": {"about": "Of an ideal gas that is trapped at every collision, and then either leaves or takes this step, on 15 sites a nm². It assumes a free way to where the path begins, which may be a ready hole in the layer, so the real chance may be orders of magnitude lower.", "collisions_per_site_and_s_at_10_Pa": [4200.0, 3800.0, 3500.0], "log10_chance_per_collision_if_the_way_in_is_free": {"rev-vdW-DF2": [-0.7, -1.3, -1.6], "r²SCAN+rVV10": [0.0, -0.1, -0.4], "optB88-vdW": [0.0, -0.1, -0.4], "RPBE": [-17.3, -15.0, -13.4], "range": [17.3, 14.9, 13.0], "range_without_RPBE": [0.7, 1.2, 1.2]}}}, "in_rev-vdW-DF2": {"apart": {"Ir(EtCp)(chd)*": "C to 1 Ir; H to 1 Ir", "H*": "H to 3 Ir"}, "along_the_path": {"before": {"eV_against_the_top_on_the_structures_mesh": -0.59, "parting_C27–H29_Å": 1.12, "bonded": "no bond to the slab"}, "top": {"eV_against_the_top_on_the_structures_mesh": 0.0, "parting_C27–H29_Å": 1.71, "bonded": "H to 1 Ir"}, "after": {"eV_against_the_top_on_the_structures_mesh": -0.31, "parting_C27–H29_Å": 2.66, "bonded": "H to 1 Ir"}}, "at_the_top": {"bonds_to_the_slab_Å": {"H29–Ir(s)": [1.66]}, "own_bonds_Å": {"C2–C6": 1.53, "Ir1–C9": 2.26, "C6–C9": 1.5, "Ir1–C10": 2.24, "C9–C10": 1.43, "Ir1–C12": 2.2, "C10–C12": 1.44, "Ir1–C14": 2.2, "C12–C14": 1.44, "Ir1–C16": 2.2, "C9–C16": 1.44, "C14–C16": 1.44, "Ir1–C18": 2.19, "Ir1–C20": 2.16, "C18–C20": 1.43, "Ir1–C22": 2.19, "C20–C22": 1.43, "C22–C24": 1.51, "C24–C27": 1.51, "Ir1–C30": 2.18, "C18–C30": 1.44, "C27–C30": 1.42}, "bader_charge_e": 0.42, "bader_charges_e": {"Ir1": 0.53, "C2": 0.03, "C6": 0.07, "C9": -0.07, "C10": -0.09, "C12": -0.1, "C14": -0.1, "C16": -0.11, "C18": -0.09, "C20": -0.08, "C22": -0.08, "C24": 0.07, "C27": -0.03, "C30": -0.08}, "work_function_eV": {"the_layer_alone": 4.25, "with_it": 3.09}, "wavenumbers_cm-1": "437i 23 24 37 44 44 49 61 86 125 142 163 222 242 255 317 330 343 366 394 412 432 502 540 549 577 584 602 614 626 744 762 797 806 814 816 852 857 874 877 886 894 911 936 951 967 990 1004 1020 1029 1037 1041 1052 1072 1106 1124 1177 1188 1212 1248 1281 1292 1298 1338 1349 1365 1371 1377 1398 1405 1417 1420 1438 1444 1446 1455 1669 2728 2909 2942 2953 2989 3005 3016 3028 3055 3083 3090 3091 3127 3138 3148 3160", "to_the_nearest_spectators_Å": ["H28–H(l) 2.35", "H4–H(l) 2.44"], "structure_Å": "Ir1 0.00 0.00 4.85; C2 -2.15 3.10 4.07; H3 -1.88 2.47 3.21; H4 -2.43 4.09 3.67; H5 -3.04 2.67 4.55; C6 -0.98 3.23 5.06; H7 -1.24 3.99 5.83; H8 -0.09 3.62 4.54; C9 -0.60 1.97 5.78; C10 -1.47 0.93 6.26; H11 -2.55 0.89 6.11; C12 -0.68 -0.06 6.94; H13 -1.06 -0.95 7.43; C14 0.69 0.37 6.91; H15 1.54 -0.14 7.36; C16 0.74 1.60 6.18; H17 1.63 2.18 5.95; C18 -0.65 -0.20 2.77; H19 -1.50 0.35 2.38; C20 -0.83 -1.44 3.48; H21 -1.84 -1.84 3.62; C22 0.34 -2.01 4.06; H23 0.21 -2.86 4.73; C24 1.64 -1.90 3.31; H25 2.48 -2.29 3.91; H26 1.63 -2.46 2.34; C27 1.82 -0.42 3.07; H28 2.74 0.09 3.36; H29 2.51 -0.47 1.50; C30 0.66 0.38 2.81; H31 0.78 1.42 2.49; Ir(s) 2.60 -0.45 -0.16; H(l) 4.65 1.38 3.80; H(l) -0.81 5.35 2.35"}}, "notes": ["In RPBE the reactant lies above the free molecule at this structure, so barriers and rates from that state mean little there."], "doubts": ["The barrier to getting through the layer from the gas has no estimate here, and may be what limits this step."], "run_times": ["a search for a fragment's layers with the learned potential PET-MAD (262 atoms): 4,219 s on 16 vCPUs (AMD EPYC).", "anneals by molecular dynamics, and relaxations with a learned potential, and not DFT (182 atoms): 118 s on one shared H100.", "relaxations with a learned potential, and not DFT (182 atoms): 2 s on one shared H100.", "rev-vdW-DF2 relaxation of a slab in our DFT code, 4 runs (182 atoms): 279 to 618 s each on 16 vCPUs (AMD EPYC).", "a run of our DFT code that needed more memory (182 atoms): 380 s on 16 vCPUs (AMD EPYC).", "rev-vdW-DF2 single point on a slab in our DFT code, with a search for lower electronic states, 2 runs (182 to 213 atoms): 706 to 911 s each on 32 vCPUs (AMD EPYC).", "a search for a fragment's poses with the learned potential PET-MAD (181 atoms): 1,815 s on 16 vCPUs (AMD EPYC).", "a search for a step's saddles with the learned potential PET-MAD, 2 runs (181 to 213 atoms): 3,012 to 4,043 s each on 16 vCPUs (AMD EPYC).", "a search for a fragment's poses among spectators with the learned potential PET-MAD (213 atoms): 850 s on 16 vCPUs (Intel Xeon).", "rev-vdW-DF2 search for a saddle and its ends in our DFT code, with the learned potential PET-MAD choosing the steps (213 atoms): 24,046 s on 16 vCPUs (Intel Xeon).", "r²SCAN+rVV10 single point on a slab in our DFT code, with a search for lower electronic states (182 atoms): 705 s on 16 vCPUs (AMD EPYC).", "optB88-vdW single point on a slab in our DFT code, with a search for lower electronic states (182 atoms): 253 s on 16 vCPUs (AMD EPYC).", "RPBE single point on a slab in our DFT code, with a search for lower electronic states (182 atoms): 208 s on 16 vCPUs (AMD EPYC).", "rev-vdW-DF2 single point on a slab in our DFT code, with a search for lower electronic states (182 atoms): 187 s on 16 vCPUs (Intel Xeon).", "r²SCAN+rVV10 single point on a slab in our DFT code, with a search for lower electronic states (213 atoms): 1,679 s on 32 vCPUs (Intel Xeon).", "optB88-vdW single point on a slab in our DFT code, with a search for lower electronic states (213 atoms): 383 s on 32 vCPUs (Intel Xeon).", "RPBE single point on a slab in our DFT code, with a search for lower electronic states (213 atoms): 119 s on 32 vCPUs (AMD EPYC).", "rev-vdW-DF2 force constants of an adsorbate by finite differences in our DFT code, 6 runs (213 atoms): 1,773 to 4,971 s each on 16 vCPUs (AMD EPYC, Intel Xeon)."]}